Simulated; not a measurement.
{"formula": "CoBr2·2H2O", "space_group": "C2/m", "property": "band gap", "method": {"name": "HSE06, without phonons or spin–orbit coupling", "program": "dft", "known_error": "In our tests on 44 magnetic insulators of 3d metals, HSE06 missed the measured gap, mostly an edge of absorption, by 0.7 eV on average, and was usually too wide."}, "notes": ["Whether the gap is direct is judged in the zone of the magnetic cell, which is twice as large as the crystal's primitive cell and folds its bands.", "Excitations within a partly filled d shell can absorb light far below this gap.", "The remaining notes are on the crystal's structure and ground state.", "r²SCAN+U+rVV10 can choose the wrong magnetic order, or give one to a crystal that really has none."], "structure": {"cell": {"a": 7.631, "b": 8.68, "c": 3.707, "beta": 97.96}, "sites": [["Co", "2a", 0, 0, 0], ["O", "4g", 0, 0.2327, 0], ["H", "8j", 0.0865, 0.2986, 0.1436], ["Br", "4i", 0.245, 0, 0.5651]], "relaxed_in": "r²SCAN+U+rVV10 (U = 2.3 eV on Co)", "starting_structure": "a calculated one from the Materials Project"}, "values": {"band_gap_eV": 3.96, "gap_type": "indirect", "least_direct_gap_eV": 4.04, "sizes_of_the_largest_moments_within_atomic_spheres_μB": {"Co": 2.57}}, "ground_state": {"method": "r²SCAN+U+rVV10", "program": "dft", "energy_above_hull_meV_per_atom": 2, "band_gap_eV": 2.89, "magnetic_order": "antiferromagnetic"}, "run_times": {"this_property": ["HSE06 single point with band energies (18 atoms, 45 k-points, bands at 9 k-points, spin-polarised): 52 s on 16 vCPUs (AMD EPYC)."]}}